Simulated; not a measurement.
{"formula": "Ba4Ru3O10", "space_group": "I4/mmm", "property": "magnetic ordering temperature, exchange couplings and magnons", "method": {"name": "r²SCAN linear response, with a classical Monte Carlo", "program": "The DFT code and UppASD 6.0.2"}, "notes": ["These values belong to the calculated collinear order, which may well not be the real one, and another order would have others.", "The spins are turned slightly, with all the electrons free to relax, and the energy is mapped on E = −Σ J e·e over pairs of unit vectors, so a positive J favours parallel spins.", "The Curie–Weiss temperature is much rougher than an ordering temperature, and can have the wrong sign where couplings compete.", "A coupling's neighbours are the number of such pairs that an atom of its first site has, on average.", "An element's sites are numbered as they come in the structure.", "The remaining notes are on the crystal's structure and ground state.", "Without a U, r²SCAN can turn an insulating oxide or halide with moments into a metal.", "r²SCAN can give a metal moments that are too large, or that the real one lacks, and can choose the wrong order."], "caution": "Some of these results are doubtful; see the notes after them.", "structure": {"cell": {"a": 4.015, "c": 29.402}, "sites": [["Ba", "4e", 0, 0, 0.2981], ["Ba", "4e", 0, 0, 0.4319], ["Ru", "2a", 0, 0, 0], ["Ru", "4e", 0, 0, 0.1378], ["O", "4c", 0, 0.5, 0], ["O", "4e", 0, 0, 0.0676], ["O", "4e", 0, 0, 0.2059], ["O", "8g", 0, 0.5, 0.1375]], "relaxed_in": "r²SCAN", "starting_structure": "a calculated one from the Alexandria database"}, "values": {"curie_temperature_K": 316, "mean_field_temperature_K": 648, "curie_weiss_temperature_K": 648, "model_keeps_the_order": true, "magnon_bandwidth_meV": 479, "spin_wave_stiffness_meV_Å2": 148, "exchange_stiffness_pJ_per_m": 1.6, "mean_spins_with_what_they_induce_μB": {"Ru1": 2.23, "Ru2": 1.99}, "chief_couplings": [{"pair": "Ru1–Ru1", "distance_Å": 4.02, "neighbours": 4, "J_meV": 37.4}, {"pair": "Ru1–Ru1", "distance_Å": 5.68, "neighbours": 4, "J_meV": -4.0}, {"pair": "Ru2–Ru2", "distance_Å": 4.02, "neighbours": 4, "J_meV": 48.6}, {"pair": "Ru2–Ru2", "distance_Å": 5.68, "neighbours": 4, "J_meV": -8.7}, {"pair": "Ru2–Ru2", "distance_Å": 7.18, "neighbours": 4, "J_meV": 0.24}, {"pair": "Ru2–Ru2", "distance_Å": 8.03, "neighbours": 4, "J_meV": -7.4}, {"pair": "Ru1–Ru2", "distance_Å": 4.05, "neighbours": 2, "J_meV": 40.5}, {"pair": "Ru1–Ru2", "distance_Å": 5.7, "neighbours": 8, "J_meV": -6.2}]}, "ground_state": {"method": "r²SCAN", "program": "dft", "energy_above_hull_meV_per_atom": 22, "magnetic_order": "ferromagnetic", "kind_of_order_is_decided_in_this_method": false}, "notes_on_the_results": {"notes": ["An oxide or a halide without a gap is often a false metal, whose couplings can be far from the real crystal's.", "In this calculation it is a metal. The moments on O1 (0.21 μB), O2 (0.23 μB) and O4 (0.21 μB) count as induced, and not as spins. Induced moments are by Hirshfeld's partitioning.", "All of one atom's couplings add up to: Ru1 +173, Ru2 +165 meV. The model fades them out between 12 and 24 Å, and each sum is of the faded ones, though the chief couplings are given whole.", "In the model this order is stable against every small turn, so no spiral, canting or other order lies lower.", "Couplings that oppose this order cancel 36% of those that favour it. The Monte Carlo's figure is sensitive to errors in that share.", "The magnons are from linear spin-wave theory without anisotropy. Their stiffness is the geometric mean of three principal values that run from 52 to 250 meV Å². The higher magnons would be broadened by the electrons' spin flips.", "The response is on a k-mesh of 392 points, with a smearing of 0.1 eV.", "A metal's distant couplings converge slowly. In our test on 142 metals of up to 16 atoms, by the force theorem, a k-mesh 1.5 times as fine, with the couplings faded out by 36 Å, changed the mean-field temperature by a median 1%. It changed those stiffnesses and magnon speeds that we would give as values by a median 3%, and one in ten by over 14%, and it reversed the order's stability against small turns in 9 of the metals.", "The remaining notes are on the crystal's structure and ground state.", "The crystal lies 22 meV per atom above another structure of this formula, one from the Materials Project in space group Cmce.", "The magnetic order is undecided, since the lowest states are too close to rank with confidence.", "The ground state leaves out spin–orbit coupling, which is strong on Ru, and can change or remove the moments, and with them the order and any gap."]}, "run_times": {"this_property": ["r²SCAN single point (17 atoms, 81 k-points, spin-polarised, light settings): 18 s on 4 vCPUs (AMD EPYC).", "r²SCAN single point with exchange couplings (17 atoms, 392 k-points, spin-polarised): 7.7 min on 8 vCPUs (Intel Xeon).", "UppASD, classical Heisenberg Monte Carlo temperature scan with the model's ground state and spin waves (3 spins and 1,090 couplings per cell, supercells of some thousands of spins): 13 min on 2 vCPUs (AMD EPYC).", "Together these used 88 vCPU-minutes."]}}